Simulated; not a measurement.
{"formula": "InAl7N8", "space_group": "Cm", "property": "a dopant's or impurity's charge states, levels and formation energy", "of": {"defect": "interstitial K"}, "series": ["Guests between the atoms in InAl7N8 (Cm)", "K between the atoms in different crystals"], "results": {"r²SCAN": {"method": {"name": "r²SCAN supercell at one k-point, searched from several starting structures in PBEsol, corrected for its size, and set against HSE06's band edges, with the energies of the states that are stable or nearly so from a larger supercell of 128 atoms", "program": "VASP 6.6.1 for the supercells and the alignment of the band edges, and our DFT code for the host's permittivities, gap in HSE06 and competing phases, with our own scripts for the search, the relaxations and the size correction", "known_error": "As it's run here, against 10 measured levels of interstitials (all in Si or Ge), this method was 0.08 eV off on average, or 7% of the gap (18% at worst), where guessing mid-gap is 27% off. Any that it didn't find in the gap (2) count as at its edge. That passed our mark. The tests of the method as it's run here weren't blind: the calculation, and our rules for which values count, were refined after results on those cases had been seen, though nothing was fitted to them. Formation energies were checked only for 8 interstitial 3d metals in Si, and were 0.43 eV (16%) from measured ones on average, and mostly too low.", "formation_energies": "They are VASP's, all raised by 0.01 eV, which is our DFT code's difference from it on single points at a charge of +1, each with its own elements. That is because VASP's PAW files here are lighter."}, "values": {"host_band_gap_in_HSE06_eV": 4.53, "stable_charges": [1, 0], "further_charges_may_be_stable": true, "transition_levels": [{"charges": "+1/0", "above_valence_band_eV": null, "below_conduction_band_eV": null}], "formation_energy_with_fermi_level_at_valence_band_top_eV": {"+1": 6.45, "0": null, "-1": 15.75}, "formation_energy_with_fermi_level_in_mid_gap_eV": 8.71, "growth_for_these_energies": {"chemical_potentials_from_elements_at_0_K_eV": {"K": -1.32}, "in_equilibrium_with": ["the phases into which the crystal would decompose, in its place", "elemental In", "solid InN from the Materials Project", "solid KIn₇ (structure by analogy)"]}, "unpaired_electrons": {"+1": 0, "0": 1}}, "bader_charges": {"method": "Bader's partition of r²SCAN's density in our DFT code, on VASP's structures and spins, in units of e. They are usually much smaller than formal charges.", "by_the_cell's_charge": {"+1": {"guest": 0.57, "nearest_neighbours": [{"element": "Al", "count": 5, "mean_charge": 2.49, "in_the_perfect_crystal": 2.5}, {"element": "N", "count": 5, "mean_charge": -2.32, "in_the_perfect_crystal": -2.4}]}}}, "second_code": {"method": "Our DFT code repeated the stable states in r²SCAN as single points on VASP's structures and spins, with its own PAW files and its own energies of the elements. It then searched each for a lower electronic state, with the spin free and the atoms held. The structures, the band edges, any change in a larger supercell and any hydrogen-like estimate are taken from the first calculation, so those aren't checked. For a localised carrier only the closed shell at its structure was repeated, since its energy is taken from that.", "formation_energy_from_the_elements_in_mid_gap": {"VASP_eV": 7.39, "dft_eV": 7.39, "difference_as_percent": 0.1}, "search_by_charge": {"+1": "It found no state more than 0.05 eV lower."}}}, "HSE06": {"method": {"name": "HSE06 supercell at one k-point, with the atoms relaxed from where r²SCAN left them after a search in PBEsol, and corrected for its size, with r²SCAN's changes of energy in a larger supercell of 128 atoms", "program": "Our DFT code, after the semilocal runs in VASP 6.6.1, with our own scripts for the search, the relaxations and the size correction", "known_error": "As it's run here, against 9 measured levels of interstitials (all in Si or Ge), this method was 0.13 eV off on average, or 12% of the gap (28% at worst), where guessing mid-gap is 26% off. Any that it didn't find in the gap (2) count as at its edge. That missed our pass mark, since it lacked over a fifth of the levels. It gave no value for 1 more. The tests of the method as it's run here weren't blind: the calculation, and our rules for which values count, were refined after results on those cases had been seen, though nothing was fitted to them."}, "values": {"host_band_gap_eV": 4.54, "stable_charges": [1, 0], "further_charges_may_be_stable": true, "transition_levels": [{"charges": "+1/0", "rests_on": "a hydrogen-like model with r²SCAN's band mass", "above_valence_band_eV": 4.49, "below_conduction_band_eV": 0.05, "kind": "shallow donor"}]}}, "DD-RSH-CAM": {"method": {"name": "DD-RSH-CAM supercell at one k-point, with the atoms relaxed from where r²SCAN left them after a search in PBEsol, and corrected for its size, with r²SCAN's changes of energy in a larger supercell of 128 atoms", "program": "Our DFT code, after the semilocal runs in VASP 6.6.1, with our own scripts for the search, the relaxations and the size correction", "known_error": "As it's run here, against 9 measured levels of interstitials (all in Si or Ge), this method was 0.23 eV off on average, or 20% of the gap (54% at worst), and mostly too high, where guessing mid-gap is 26% off. Any that it didn't find in the gap (2) count as at its edge. That missed our pass mark, since it lacked over a fifth of the levels. It gave no value for 1 more. The tests of the method as it's run here weren't blind: the calculation, and our rules for which values count, were refined after results on those cases had been seen, though nothing was fitted to them."}, "values": {"host_band_gap_eV": 5.22, "stable_charges": null, "transition_levels": null}}}, "agreement": "The functionals r²SCAN and HSE06 agree that this defect can turn positive (a donor level), and that it is stable at a charge of +1 and 0. A level counts here however deep it is, and needn't dope the crystal. Further charges may be stable in each. The defect has no settled list of charges in DD-RSH-CAM. No level has a value in two of them. Levels that aren't settled in r²SCAN and DD-RSH-CAM are left out of this comparison, and may differ more. These results aren't independent: the hybrids start from r²SCAN's structures and spins, or from each other's, and try no other charge, and r²SCAN takes HSE06's band edges.", "formation_energy_from_the_elements_in_mid_gap": {"about": "The guest comes from its element at 0 K, and any atom that it replaces returns to its own, so no compound limits their chemical potentials. The Fermi level is in the middle of HSE06's gap, and each method has its own lowest charge there. The elements have r²SCAN's structures and magnetic orders in each method, but for weak moments and moves worth under 0.05 eV, and any change that r²SCAN found in a larger supercell is added in each. Unless it's noted otherwise, the r²SCAN and rev-vdW-DF2 values are VASP's, shifted by our DFT code's difference from it on single points in r²SCAN. The HSE06 value comes from the same code and supercells as its levels, with no dispersion forces. The rev-vdW-DF2 value comes from single points in VASP on r²SCAN's structures and spins, at each charge within 0.5 eV of the lowest in r²SCAN. HSE06's and rev-vdW-DF2's formation energies haven't been checked against measurements.", "r²SCAN": {"program": "VASP, shifted towards our DFT code", "charge": 1, "energy_eV": 7.39}, "HSE06": {"program": "our DFT code", "charge": 1, "energy_eV": 7.53, "by_charge_with_fermi_level_at_valence_band_top_eV": {"+1": 5.26}}, "rev-vdW-DF2": {"program": "VASP, shifted towards our DFT code", "charge": 1, "energy_eV": 7.37}, "agreement": {"on_the_sign": "they agree", "spread_eV": 0.16, "spread_as_percent_of_the_mean_size": 2}}, "explaining_quantities": {"about": "These are for the first supercell, and the charges that came out stable, except those whose energy is only an estimate. Each functional relaxes from the last one's structure, and stops once it's predicted to gain under 8 meV more (16 in r²SCAN, after its first step), so distances may be a few hundredths of an Å off its own minimum, or still the last one's. One k-point can split bonds that should be equal, by as much as 6% for a soft centre in a narrow gap, and so a splitting of that size doesn't show a real distortion. A guest's move off its site may be false too. Orbitals are Kohn–Sham ones at the supercell's one k-point, which misses the band edges, and count from that functional's own valence-band top with no correction for the cell's charge, so they aren't transition levels. The nearest atoms needn't all be bonded.", "host_band_edges_on_r²SCAN's_structure_with_the_mean_potentials_aligned": {"r²SCAN": {"valence_band_top_eV": 0.0, "conduction_band_bottom_eV": 3.81}, "HSE06": {"valence_band_top_eV": -0.63, "conduction_band_bottom_eV": 3.9}}, "host_static_permittivity_in_r²SCAN_principal_values": [8.3, 8.3, 9.5], "r²SCAN": {"moments_and_shares": "within VASP's atomic spheres", "by_charge": {"+1": {"nearest_atoms_Å": {"N": [2.19, 2.38, 2.38, 2.5, 2.5], "Al": [2.32, 2.58, 2.58, 2.59, 2.59]}, "largest_move_of_a_host_atom_Å": 1.16, "the_cell's_moment_μB": 0, "highest_filled_orbital": {"eV": 0.7, "percent_on_the_guest": 11}, "lowest_empty_orbital": {"eV": 4.47, "percent_on_the_guest": 3}}, "0": {"is_settled": false, "nearest_atoms_Å": {"N": [2.19, 2.39, 2.43, 2.53, 2.55], "Al": [2.3, 2.59, 2.6, 2.61, 2.62]}, "largest_move_of_a_host_atom_Å": 1.21, "percent_of_the_trapped_carrier_on_the_guest": 6}}}, "HSE06": {"moments_and_shares": "Hirshfeld's and Voronoi's, in our DFT code", "by_charge": {"+1": {"nearest_atoms_Å": {"N": [2.19, 2.38, 2.38, 2.5, 2.5], "Al": [2.32, 2.59, 2.59, 2.59, 2.59]}, "largest_move_of_a_host_atom_Å": 1.16, "the_cell's_moment_μB": 0, "highest_filled_orbital": {"eV": 0.63, "percent_on_the_guest": 5}, "lowest_empty_orbital": {"eV": 5.25, "percent_on_the_guest": 2}}}}, "DD-RSH-CAM": {"moments_and_shares": "Hirshfeld's and Voronoi's, in our DFT code", "by_charge": {"+1": {"is_settled": false, "nearest_atoms_Å": {"N": [2.19, 2.38, 2.38, 2.5, 2.5], "Al": [2.33, 2.58, 2.58, 2.59, 2.59]}, "largest_move_of_a_host_atom_Å": 1.16, "the_cell's_moment_μB": 0, "highest_filled_orbital": {"eV": 0.6, "percent_on_the_guest": 5}, "lowest_empty_orbital": {"eV": 6.03, "percent_on_the_guest": 2}}, "-1": {"is_settled": false, "nearest_atoms_Å": {"N": [2.26, 2.47, 2.53, 2.54, 2.6], "Al": [2.44, 2.54, 2.63, 2.67], "In": [2.57]}, "largest_move_of_a_host_atom_Å": 1.12, "the_cell's_moment_μB": 0, "highest_filled_orbital": {"eV": 3.14, "percent_on_the_guest": 3}, "lowest_empty_orbital": {"eV": 6.22, "percent_on_the_guest": 1}}}}}, "structure": {"host": {"relaxed_in": "r²SCAN", "relaxed_by": "our DFT code", "cell": {"a": 10.17, "b": 6.315, "c": 7.464, "beta": 132.77}, "sites": [["In", "2a", 0, 0, 0], ["Al", "2a", 0.0872, 0, 0.6678], ["Al", "2a", 0.5008, 0, 0.0076], ["Al", "2a", 0.5767, 0, 0.6676], ["Al", "4b", 0.2497, 0.2528, 0.5039], ["Al", "4b", 0.3373, 0.2498, 0.1753], ["N", "2a", 0.2086, 0, 0.0022], ["N", "2a", 0.277, 0, 0.6695], ["N", "2a", 0.6919, 0, 0.0059], ["N", "2a", 0.7506, 0, 0.6437], ["N", "4b", 0.0273, 0.2674, 0.1858], ["N", "4b", 0.439, 0.2528, 0.5054]], "starting_structure": "an ordered model of a disordered alloy, made by putting other elements into a structure from the Materials Project or the Crystallography Open Database and relaxing it with the learned potential PET-OMat"}, "defect_in_r²SCAN": {"supercell_vectors_Å": [[-5.07, 6.315, 5.478], [5.07, 6.315, -5.478], [-5.1, 6.315, -5.481]], "the_16_nearest_atoms_from_the_guest_by_charge_Å": {"+1": [["N", 1.9, 0.0, -1.09], ["Al", -2.06, 0.0, -1.07], ["N", -1.82, -1.54, -0.01], ["N", -1.82, 1.54, -0.01], ["N", 1.04, -1.57, 1.64], ["N", 1.04, 1.57, 1.64], ["Al", -1.0, -1.64, 1.72], ["Al", -1.0, 1.64, 1.72], ["Al", 1.98, -1.66, -0.11], ["Al", 1.98, 1.66, -0.11], ["N", -1.57, 0.0, 2.44], ["Al", 1.72, 0.0, 2.58], ["N", -1.6, 0.0, -2.88], ["In", -0.87, 3.07, -1.05], ["In", -0.87, -3.07, -1.05], ["Al", 1.76, 0.0, -2.95]], "0, not settled": [["N", 1.94, -0.03, -1.02], ["Al", -2.08, -0.01, -0.98], ["N", -1.81, -1.57, 0.06], ["N", -1.93, 1.46, 0.15], ["N", 1.07, 1.53, 1.7], ["N", 1.05, -1.59, 1.69], ["Al", -1.0, 1.6, 1.78], ["Al", 2.01, 1.65, -0.06], ["Al", -0.96, -1.65, 1.78], ["Al", 2.01, -1.69, -0.03], ["N", -1.54, -0.04, 2.53], ["In", -0.76, 2.9, -1.0], ["Al", 1.74, -0.03, 2.64], ["N", -1.6, -0.04, -2.79], ["In", -0.85, -3.1, -0.98], ["Al", 1.79, -0.03, -2.88]]}}}, "notes": {"on all the methods": ["Charges from +1 to −1 were calculated, in a supercell of 64 atoms whose images lie 9.8 Å apart. There, at one mean-value k-point, away from Γ, VASP relaxed 105 defect structures with PBEsol, and then, with r²SCAN, the best at each charge that the defect held. A relaxation stops, often at its first step in the second functional, once it is predicted to gain under 4 meV more in the first or 8 meV in the second (16 after its first step), and that gain is counted. One that runs out of steps may have up to 50 meV left. The size correction (after Kumagai and Oba) uses a static permittivity of 8.3 to 9.5 by axis. Of the structures in PBEsol, 48 began from random places, at charges of +1 and 0, and three of these came to no usable end. An earlier best structure at each such charge was also relaxed further in PBEsol, towards a tolerance of 0.2 meV. Where PBEsol left other forms near the best there, the lowest few were relaxed in r²SCAN too. Last, four in PBEsol began from the best structure of a nearby charge. That stage found no clearly lower state that is counted. Since the first supercell's size can decide between close structures, six more of them, at charges of +1 and 0, were relaxed in r²SCAN in a larger one too. So were three that came of relaxing a winner's structure at a nearby charge in the first supercell, at charges of 0 and −1. For the charge +1 such a structure lies 0.72 eV (16% of HSE06's gap) below the earlier choice there, and 0.14 eV above it in the first supercell. It takes that one's place in both cells. For the charge 0 such a structure lies 0.76 eV (17% of HSE06's gap) below the earlier choice there, and 0.45 eV above it in the first supercell. It takes that one's place in both cells. Of those, three gave no usable comparison. A structure that was replaced didn't go on to the hybrids, in which it could be the lower.", "Only its likeliest places and some random ones were calculated, so a lower one may have been missed.", "A guest that takes a host atom's site, and leaves that atom between the others, can count as this defect too, but the search often misses such forms. The values aren't compared with those of the two as separate defects, which may cost less.", "Only the nearest neighbours are listed, so longer bonds may be left out.", "Every value leaves out spin–orbit coupling, which in r²SCAN hardly changes the host's gap.", "The host was relaxed with its symmetry kept. On a coarser k-mesh that both codes took, VASP's gap with the supercell's PAW files differs from our DFT code's in HSE06 by −0.011 eV (−0.2%), and in DD-RSH-CAM by −0.041 eV (−0.8%). The conduction-band bottom is set by our DFT code's gap, so depths below it from VASP's cells would change by as much against VASP's own.", "DD-RSH-CAM's share of exact exchange comes from the electronic permittivity in r²SCAN, and wasn't made self-consistent. Fitted to the screening in the random-phase approximation on r²SCAN's bands, its inverse range is 1.43 Å⁻¹.", "The search can still miss a lower structure. In 91 settled defects of a random sample, twelve further random starting structures at each charge that they held lowered the least energy at some Fermi level by over 0.1 eV in 11, in r²SCAN's first supercell. The median of those falls was 0.4 eV (17% of the gap), and the largest 1.9 eV. Counting unstable charges too, 27 of 424 states fell by over 0.1 eV. This record's search had one more round than was tested there, and how often that still misses a structure wasn't measured.", "To scale any error here, 0.1 eV is 2.2% of this crystal's gap in HSE06. The tests and other runs of ours that the methods' notes cite mostly used earlier builds of the programs."], "on r²SCAN": ["Aligned by the mean electrostatic potential, HSE06's valence-band top lies 0.63 eV below r²SCAN's, and its conduction-band bottom 0.09 eV above r²SCAN's, whose gap is 3.81 eV with the supercell's settings. Unless it is said below, a deep level stays put while those edges move, so its depth changes by that edge's shift.", "With r²SCAN, VASP also relaxed the states that are stable or nearly so in a larger supercell, of 128 atoms whose images lie 12.0 Å apart, and corrected them likewise. That changed their energies by +0.42 eV at +1, +0.30 eV at 0, +0.55 eV at 0 with the electron trapped and +0.69 eV at −1. The results include those changes, while the structures are the first cell's. Any other charge takes the change of the nearest one that was repeated without a trapped carrier, or of that one's earlier structure where the larger cell chose another. Counting from the valence-band top, and with the structures that the larger cell chose, the first cell alone gave (+1/0) at 4.28 eV. Not all of that is settled. A still larger cell might move (+1/0) and the formation energy by up to as much again, either way.", "It isn't known whether the defect can turn negative.", "At a charge of +1, it has 5 N at 2.19 to 2.50 Å and 5 Al at 2.32 to 2.59 Å, and one Al atom has moved 1.2 Å away from it. At a charge of 0 the defect has the localised electron. 32% of its orbital is on one In, with 39% in all on three N and 6% on one K nearby. The In's 4 bonds to N, of 2.08 to 2.13 Å, lengthen by between 0.06 and 0.17 Å.", "At a charge of −1 it or the atoms near it can rearrange, but the best such structure that was found misses being stable by 0.36 eV where it comes nearest: it has 5 N at 2.27 to 2.59 Å, 4 Al at 2.42 to 2.68 Å and 1 In at 2.57 Å, and one Al atom has moved 1.1 Å away from it.", "By these energies the crystal can't form from N₂ at 1000 K and 1 bar (−1.03 eV for N), so, of the growths that its competing phases allow, the one that needs the least of that gas is taken, whether or not it is the best. These energies put the crystal 45 meV per atom above its competing phases of other formulas, so it is taken as level with them, which narrows the chemical potentials' range or fixes them. From its element at 0 K, whatever else that would form, it costs 1.32 eV less.", "These further numbers aren't settled. The distortion that traps the electron costs 1.02 eV, so that its light would peak at 3.39 eV.", "At a charge of 0 the electron is loosely trapped. In our tests such ones came out up to 1.1 eV deeper than in HSE06, so that charge's energy and levels aren't settled.", "These numbers aren't settled, and are only for information. With the Fermi level at the valence-band top, the formation energy came out at 10.86 eV at a charge of 0. A localised carrier's energy is from an orbital of the distorted cell without it, and moves with its band edge from r²SCAN to HSE06. Counted from the valence-band top, the runs put the level (+1/0) at 4.41 eV.", "HSE06 often makes so wide a gap too narrow, by a few tenths of an eV or, in the widest, by over 2 eV, so levels may lie further from one edge or both than is given, and one just inside the true gap may be missed. The edges' error also passes into the formation energies of charged states, and of those with a shallow or localised carrier.", "The chemical potentials rest on energies at 0 K in r²SCAN, by our DFT code, of the elements, the host and any competing phases, each relaxed within its symmetry and searched for lower magnetic states in small cells. Those phases were picked from lists of known and predicted crystals by earlier calculations and learned potentials' estimates, so one may have been missed. Unmeasured cells that seem to be only the host with a little of the guest weren't counted.", "The potentials depend on a compound of which our lists have no measured structure. If it isn't really so stable, the defect would usually cost less.", "At a charge of −1 the larger supercell changed the energy by far more than is usual, so the two cells may have relaxed to different structures, and the energies and levels there are less sure."], "on HSE06": ["Our DFT code then relaxed the perfect cell and four of the defect's structures in HSE06, on the same lattice. The perfect cell's atoms moved by up to 0.01 Å, which gained 0.01 eV, and the defect's structures were given the same moves beforehand. The valence-band top and the gap of 4.54 eV are HSE06's by our DFT code for the crystal's own cell, whose atoms were relaxed likewise, but on a k-mesh and with its symmetry kept. That widened the gap by 0.01 eV.", "At each structure's end our DFT code searched for a lower electronic state, with the net spin free. The atoms were held in that search, so it can miss a state that is lower only once they have moved. For the states that count it found none more than 0.03 eV lower.", "With r²SCAN, VASP also relaxed the states that are stable or nearly so in a larger supercell, of 128 atoms whose images lie 12.0 Å apart, and corrected them likewise. That changed their energies by +0.42 eV at +1, +0.55 eV at 0 and +0.69 eV at −1. HSE06 wasn't run in that cell, and its energies at those charges are given the same changes. A still larger cell might move a level by up to as much again, either way. Any other charge takes the change of the nearest one that was repeated without a trapped carrier, or of that one's earlier structure where the larger cell chose another. Where its own electron is spread and not trapped, that state takes the change of the one without it.", "As the Fermi level rises through the gap, the defect's charge goes from +1 to 0. (+1/0) is shallow: no deeper state of its electron was found, and a hydrogen-like model with a calculated band mass of 0.3 free-electron masses binds it by roughly 0.054 eV. No negative state was found to be stable in the gap (but no starting structure put a second electron into the first one's distortion).", "Counting from the valence-band top, the study from r²SCAN's energies, in HSE06's gap of 4.53 eV on r²SCAN's structure, has (+1/0) at 4.41 eV. That study's energy at a charge of 0 isn't plain r²SCAN's, whose self-interaction tends to spread a carrier. The trapped electron's energy is taken from its orbital, as calculated in the same structure without that carrier. Not all of that study's levels are settled.", "At a charge of +1, it has 5 N at 2.19 to 2.50 Å and 5 Al at 2.32 to 2.59 Å, and one Al atom has moved 1.2 Å away from it.", "At a charge of −1 it can rearrange, but the best such structure that was found misses being stable by 0.14 eV where it comes nearest: it has 5 N at 2.26 to 2.59 Å, 4 Al at 2.43 to 2.68 Å and 1 In at 2.57 Å, and one Al atom has moved 1.1 Å away from it.", "The defect's own relaxation in HSE06 gained 0.01 eV at +1, 0.01 eV at 0 and 0.02 eV at −1.", "A shallow level's depth isn't the hybrid's own, since the model takes the mass and permittivity that the study in r²SCAN used. HSE06 often makes so wide a gap too narrow, by a few tenths of an eV or, in the widest, by over 2 eV, so levels may lie further from one edge or both than is given, and one just inside the true gap may be missed.", "At a charge of 0 and −1 the larger supercell changed the energy by far more than is usual, so the two cells may have relaxed to different structures, and the energies and levels there are less sure."], "on DD-RSH-CAM": ["Our DFT code then relaxed the perfect cell and four of the defect's structures in DD-RSH-CAM, on the same lattice. The perfect cell's atoms moved by up to 0.01 Å, which gained 0.01 eV, and the defect's structures were given the same moves beforehand. The valence-band top and the gap of 5.22 eV are DD-RSH-CAM's by our DFT code for the crystal's own cell, whose atoms were relaxed likewise, but on a k-mesh and with its symmetry kept. That widened the gap by 0.01 eV. DD-RSH-CAM's share of exact exchange falls from 100% at short range to 22% at long range, which is the inverse of the crystal's electronic permittivity, and is half way between at 0.3 Å.", "A charge more negative than 0 would be unusual for this defect, and isn't counted.", "At each structure's end our DFT code searched for a lower electronic state, with the net spin free. The atoms were held in that search, so it can miss a state that is lower only once they have moved. For the states that count it found none more than 0.03 eV lower.", "With r²SCAN, VASP also relaxed the states that are stable or nearly so in a larger supercell, of 128 atoms whose images lie 12.0 Å apart, and corrected them likewise. That changed their energies by +0.42 eV at +1, +0.55 eV at 0 and +0.69 eV at −1. DD-RSH-CAM wasn't run in that cell, and its energies at those charges are given the same changes. A still larger cell might move a level by up to as much again, either way. Any other charge takes the change of the nearest one that was repeated without a trapped carrier, or of that one's earlier structure where the larger cell chose another. Where its own electron is spread and not trapped, that state takes the change of the one without it.", "As the Fermi level rises through the gap, the defect's charge seems to go from +1 to −1. (+1/−1) isn't settled, and came out 5.16 eV above the valence-band top and 0.06 eV below the conduction-band bottom. It takes more than one electron at once, but there the charge 0 lies 0.01 eV higher by a hydrogen-like estimate, so near that a negative U isn't shown.", "Counting from the valence-band top, the study from r²SCAN's energies, in HSE06's gap of 4.5 eV, has (+1/0) at 4.41 eV. That puts (+1/0) 0.12 eV below HSE06's conduction-band bottom. That study's energy at a charge of 0 isn't plain r²SCAN's, whose self-interaction tends to spread a carrier. The trapped electron's energy is taken from its orbital, as calculated in the same structure without that carrier. Not all of that study's levels are settled.", "At a charge of +1, it has 5 N at 2.19 to 2.50 Å and 5 Al at 2.33 to 2.59 Å, and one Al atom has moved 1.2 Å away from it. At a charge of −1, it has 5 N at 2.26 to 2.60 Å, 4 Al at 2.44 to 2.67 Å and 1 In at 2.57 Å, and one Al atom has moved 1.1 Å away from it.", "The defect's own relaxation in DD-RSH-CAM gained 0.01 eV at +1, 0.02 eV at 0 and 0.02 eV at −1.", "At a charge of −1 the defect has more electrons than its kind usually holds. The extra electrons may be trapped on the host's atoms beside it, and no run shows whether they would be lower if trapped far away.", "No starting structure put a second electron into the first one's distortion, so a state with two may lie lower than any here, which would deepen its level or add one.", "At a charge of 0 and −1 the larger supercell changed the energy by far more than is usual, so the two cells may have relaxed to different structures, and the energies and levels there are less sure."]}, "run_times": ["HSE06 single point, with a search for lower states, in our DFT code (64 atoms): 89 s on 8 vCPUs (AMD EPYC).", "HSE06 relaxation, with a search for lower states, in our DFT code, 5 runs (64 to 65 atoms): 68 to 466 s each on 8 vCPUs (AMD EPYC, Intel Xeon).", "HSE06 band edges of the host in our DFT code (16 atoms): 20 s on 16 vCPUs (AMD EPYC).", "HSE06 relaxation of the host's own cell in our DFT code (16 atoms): 82 s on 8 vCPUs (Intel Xeon).", "HSE06 band edges of the host in our DFT code (16 atoms): 69 s on 8 vCPUs (Intel Xeon).", "DD-RSH-CAM single point, with a search for lower states, in our DFT code (64 atoms): 201 s on 8 vCPUs (AMD EPYC).", "DD-RSH-CAM relaxation, with a search for lower states, in our DFT code, 5 runs (64 to 65 atoms): 85 to 760 s each on 8 vCPUs (AMD EPYC, Intel Xeon).", "DD-RSH-CAM band edges of the host in our DFT code (16 atoms): 29 s on 16 vCPUs (AMD EPYC).", "DD-RSH-CAM relaxation of the host's own cell in our DFT code (16 atoms): 123 s on 8 vCPUs (Intel Xeon).", "DD-RSH-CAM band edges of the host in our DFT code (16 atoms): 55 s on 8 vCPUs (Intel Xeon).", "HSE06 single point of a reference in our DFT code (1 atoms): 30 s on 8 vCPUs (AMD EPYC).", "r²SCAN single point, with a search for lower states, in our DFT code, 3 runs (64 to 65 atoms): 17 to 32 s each on 8 vCPUs (AMD EPYC).", "r²SCAN single point of a reference in our DFT code (1 atoms): 5 s on 8 vCPUs (AMD EPYC)."]}